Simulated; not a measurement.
{"formula": "Ba2SrWO6", "space_group": "P2_1/c", "property": "orbital make-up of the electronic states", "method": {"name": "r²SCAN, with Löwdin's projections of the states", "program": "our DFT code", "known_error": "In our tests on 61 crystals, our DFT code and VASP agreed within 0.05 eV on a centre and 1 point on a share nine times in ten, but another choice of orbitals often changes a share by 10 to 60% of itself, and typically moves a centre by 0.1 eV, or by 0.3 for an early metal's d and 0.7 for a metal's p."}, "notes": ["Our DFT code projects the states on free atoms' orbitals, made orthogonal by Löwdin's method, and our own script averages over energy, so counts and shares are approximate.", "A shell's centre is the mean energy of the middle 80% of its filled states, over all its element's atoms, and its marks are the means around their 10% and 90% points. Its count includes its share of the bonds, so a formally empty shell has one too.", "What a shell has below the lowest energy that is counted, as in the 2s bands of N, O and F, is left out, so its count can be short.", "Energies are from the valence-band top, and states are counted down to −12 eV, or −17 for Ba 5p. A shell may have gaps between its marks, so its centre is a mean and needn't be a level. Weight in a distant band can pull a mark far out, and the centre too.", "The shares of the highest filled and the lowest empty state are means over any states that are degenerate with them. Those within 0.3 eV can differ, since a flatter band nearby can outweigh that state.", "The rest of the states lies in shells that aren't named, such as most elements' outer s, or in no orbital, as between the atoms. Most metals' empty p shells aren't projected on, so their neighbours' counts and shares take in part of that weight.", "The empty d shells of Ba and Sr are projected on for the shares, and not for the counts.", "The d shells of Ba and Sr are wide enough to take in part of the neighbours' states, so their weight in the filled states can be too high.", "These states are calculated without spin–orbit coupling, which would split Ba 5p and W 5d.", "The remaining notes are on the crystal's structure and ground state.", "In a wide-gap oxide of Ti, V, Nb, Ta, Mo or W, the gap in r²SCAN is typically 0 to 15% below the measured edge of absorption, by our tests."], "values": {"filled_shells": {"Ba 5p": {"electrons_per_atom": 5.9, "centre_eV": -10.7, "lower_mark_eV": -10.9, "upper_mark_eV": -10.1}, "W 5d": {"electrons_per_atom": 3.0, "centre_eV": -3.68, "lower_mark_eV": -4.1, "upper_mark_eV": -3.4}, "O 2p": {"electrons_per_atom": 5.1, "centre_eV": -1.66, "lower_mark_eV": -3.8, "upper_mark_eV": -0.3}}, "shares_within_0.3_eV_of_the_valence_band_top_percent": {"O 2p": 95, "Ba 5d": 3, "Sr 4d": 1, "the rest": 2}, "shares_within_0.3_eV_of_the_conduction_band_bottom_percent": {"W 5d": 60, "O 2p": 14, "Sr 4d": 12, "Ba 5d": 11, "the rest": 3}, "shares_of_the_highest_filled_state_percent": {"O 2p": 95, "Ba 5d": 2, "the rest": 3}, "shares_of_the_lowest_empty_state_percent": {"W 5d": 61, "Sr 4d": 14, "Ba 5d": 12, "O 2p": 9, "the rest": 3}}, "structure": {"cell": {"a": 6.112, "b": 6.056, "c": 10.466, "beta": 125.07}, "sites": [["Ba", "4e", 0.257, 0.0169, 0.7512], ["Sr", "2a", 0, 0, 0], ["W", "2d", 0.5, 0, 0.5], ["O", "4e", 0.2113, 0.0111, 0.2811], ["O", "4e", 0.2994, 0.7039, 0.0368], ["O", "4e", 0.3415, 0.2433, 0.5393]], "relaxed_in": "r²SCAN", "starting_structure": "a calculated one from the Alexandria database"}, "ground_state": {"method": "r²SCAN", "program": "our DFT code", "energy_above_hull_meV_per_atom": 0, "magnetic_order": "none"}, "notes_on_the_results": {"notes": ["The highest energy at which Ba 5p holds most of the states is −10.53 eV, and the next band begins 6.25 eV above that."]}, "run_times": {"this_property": ["Our DFT code, r²SCAN single point with density of states, 2 runs (20 atoms, 48 k-points, 567-point k-mesh for the density of states): 27 to 38 s each on 16 vCPUs (AMD EPYC).", "Of these, the runs added for the analysis of the shells (methods run: r²SCAN) used 10 vCPU-minutes.", "Of these, the runs added for the analysis of the band edges (methods run: r²SCAN) used 7.2 vCPU-minutes.", "A calculation may also rest on runs that weren't added for it."]}}